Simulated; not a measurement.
{"formula": "SrRu2P2", "space_group": "I4/mmm", "property": "phonon spectrum", "method": {"name": "harmonic phonons by finite displacements in r²SCAN", "program": "The DFT code for the forces and phonopy 4.13 for the interpolation, with our own scripts for the force constants and sums", "known_error": "In our tests on crystals that r²SCAN makes metals without moments, the entropy at 298 K was typically 2% from the measured one and at worst 13% too low (13 crystals), the highest optical frequency at Γ, without any longitudinal shift, typically 4% and at worst 14% (14), and the zone's boundary wasn't tested."}, "notes": ["The force constants are from frozen waves at 10 distinct wavevectors, on a superlattice that is at least 11 Å across.", "The electrons are smeared by 0.15 eV, which weakens any anomaly that comes from the Fermi surface.", "The sums over the modes are given whether or not the crystal survives to each temperature, and leave out anharmonicity, thermal expansion and the electrons' part.", "The k-points can move a metal's low modes far: in our tests a denser mesh raised one by half in one metal, and made a large imaginary one real in another.", "An instability that the Fermi surface causes between the calculated wavevectors could be missed, as could a weak one to a uniform strain.", "The Debye temperature is that of a Debye spectrum with the same mean frequency, and can lie far from the usual one, which rests on the sound waves.", "The dispersion's lines are in the reciprocal axes of the conventional cell, and run from Γ up to the wave that doubles the primitive cell. A point with * is interpolated, which is least sure for the lowest branches, and can make a real mode imaginary.", "Wavevectors q are in the reciprocal axes of the conventional cell."], "structure": {"cell": {"a": 4.032, "c": 11.32}, "sites": [["Sr", "2a", 0, 0, 0], ["Ru", "4d", 0, 0.5, 0.25], ["P", "4e", 0, 0, 0.3497]], "relaxed_in": "r²SCAN", "starting_structure": "a calculated one from the Materials Project"}, "values": {"has_imaginary_modes": false, "highest_frequency_cm-1": 409, "optical_frequencies_at_gamma_cm-1": [92, 92, 132, 182, 224, 224, 339, 346, 346, 373, 373, 387], "frequencies_at_zone_boundary_cm-1": {"q = (0, 0, 1)": [47, 47, 82, 82, 83, 122, 180, 224, 224, 338, 338, 356, 370, 374, 374], "q = (1/2, 0, 1/2)": [80, 93, 100, 115, 126, 170, 171, 228, 229, 328, 355, 359, 361, 383, 386], "q = (1/2, 1/2, 0)": [97, 112, 112, 113, 120, 182, 182, 218, 227, 334, 349, 350, 359, 405, 409]}, "dispersion_cm-1": {"(ζ, 0, 0)": {"ζ = 0": [0, 0, 0, 92, 92, 132, 182, 224, 224, 339, 346, 346, 373, 373, 387], "ζ = 1/4*": [52, 70, 100, 111, 116, 125, 175, 210, 241, 336, 349, 352, 367, 375, 387], "ζ = 1/2": [80, 91, 102, 116, 125, 170, 171, 228, 230, 331, 354, 359, 361, 384, 385], "ζ = 3/4*": [67, 81, 101, 102, 109, 129, 176, 209, 243, 327, 345, 360, 368, 374, 379], "ζ = 1": [47, 47, 82, 82, 83, 122, 180, 224, 224, 338, 338, 356, 370, 374, 374]}, "(ζ, ζ, 0)": {"ζ = 0": [0, 0, 0, 92, 92, 132, 182, 224, 224, 339, 346, 346, 373, 373, 387], "ζ = 1/8*": [35, 49, 81, 95, 114, 128, 172, 225, 228, 336, 349, 349, 372, 372, 387], "ζ = 1/4": [67, 90, 98, 103, 120, 161, 175, 224, 226, 333, 347, 351, 366, 377, 398], "ζ = 3/8*": [97, 97, 110, 113, 115, 172, 199, 213, 222, 332, 351, 353, 355, 397, 405], "ζ = 1/2": [97, 112, 112, 113, 120, 182, 182, 218, 227, 334, 349, 350, 359, 405, 409]}, "(0, 0, ζ)": {"ζ = 0": [0, 0, 0, 92, 92, 132, 182, 224, 224, 339, 346, 346, 373, 373, 387], "ζ = 1/4*": [17, 17, 28, 91, 91, 132, 182, 224, 224, 341, 345, 345, 374, 374, 386], "ζ = 1/2": [31, 31, 53, 88, 88, 129, 181, 224, 224, 342, 342, 346, 374, 374, 381], "ζ = 3/4*": [43, 43, 74, 84, 84, 125, 180, 224, 224, 339, 339, 352, 374, 374, 374], "ζ = 1": [47, 47, 82, 82, 83, 122, 180, 224, 224, 338, 338, 356, 370, 374, 374]}}, "density_of_states": {"bin_width_cm-1": 25, "percent_of_modes": [0, 1, 4, 11, 17, 3, 4, 6, 8, 6, 0, 0, 0, 12, 15, 10, 2]}, "mean_frequency_cm-1": 229, "mean_frequency_by_element_cm-1": {"Sr": 103, "Ru": 196, "P": 326}, "debye_temperature_of_the_mean_frequency_K": 440, "widest_gap_cm-1": 77, "branch_groups": [{"branches": 9, "range_cm-1": [0, 246], "kinetic_energy_percent": {"Ru": 54, "Sr": 33, "P": 12}}, {"branches": 6, "range_cm-1": [323, 409], "kinetic_energy_percent": {"P": 81, "Ru": 19}}], "zero_point_energy_meV_per_atom": 42.6, "vibrational_free_energy_meV_per_atom": {"50 K": 42, "100 K": 39, "200 K": 25, "298 K": 0, "600 K": -116, "1000 K": -327}, "vibrational_entropy_J_per_K_mol_atoms": {"50 K": 2.6, "100 K": 8.6, "200 K": 19.6, "298 K": 28.0, "600 K": 44.3, "1000 K": 56.8}, "isochoric_heat_capacity_J_per_K_mol_atoms": {"50 K": 5.5, "100 K": 12.2, "200 K": 19.4, "298 K": 22.1, "600 K": 24.2, "1000 K": 24.7}, "isochoric_specific_heat_at_298_K_J_per_g_K": 0.314, "mean_on_site_force_constant_N_per_m": {"Sr": 58, "Ru": 278, "P": 208}, "rms_displacement_along_one_axis_at_298_K_Å": {"Sr": 0.096, "Ru": 0.07, "P": 0.076}, "rms_displacement_along_one_axis_at_0_K_Å": {"Sr": 0.044, "Ru": 0.034, "P": 0.045}, "rms_displacement_by_axis_at_298_K_Å": {"Sr": {"c": 0.09, "perpendicular to c": 0.099}, "Ru": {"c": 0.09, "perpendicular to c": 0.056}, "P": {"c": 0.085, "perpendicular to c": 0.071}}}, "ground_state": {"method": "r²SCAN", "program": "dft", "energy_above_hull_meV_per_atom": 0, "magnetic_order": "none"}, "notes_on_the_results": {"notes": ["The zone's boundary is listed only where a wave doubles the cell. The softest mode there has 77% of its kinetic energy on Ru and 23% on P, and moves the atoms mostly perpendicular to c."]}, "run_times": {"this_property": ["r²SCAN single point (5 atoms, 1,152 k-points): 12 s on 4 vCPUs (AMD EPYC).", "r²SCAN single point, 35 runs: from 14 s (5 atoms, 1,152 k-points) to 63 s (20 atoms, 288 k-points) on 16 vCPUs (AMD EPYC), summing to 23 min.", "phonopy, phonon spectrum and thermal properties from given force constants (5 atoms): 2 s on 4 vCPUs (AMD EPYC).", "phonopy, phonon density of states from given force constants (5 atoms): 2 s on 4 vCPUs (AMD EPYC).", "phonopy, phonon dispersion from given force constants (5 atoms): 2 s on 4 vCPUs (AMD EPYC).", "Together these used 6.3 vCPU-hours."]}}